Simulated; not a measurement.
{"formula": "MgIn2TiO6", "space_group": "R3", "property": "effective masses", "method": {"name": "r²SCAN without spin–orbit coupling or phonons, as the bare bands' conductivity masses, averaged over each edge's carriers at 300 K", "program": "The DFT code and BoltzTraP2 26.3.1", "known_error": "We have no test on bands as narrow as its holes', whose masses depend strongly on the functional, and whose real carriers often hop as small polarons, while in our tests the electrons' masses of 12 semiconductors were 8% off HSE06's."}, "notes": ["A carrier's mass is the harmonic mean over directions.", "The distance to the next band is the least at one k-point, among the states within 0.1 eV of the edge.", "Coordinates of k are in the reciprocal axes of the conventional cell.", "The remaining notes are on the crystal's structure and ground state.", "In a wide-gap oxide of Ti, V, Nb, Ta, Mo or W, the gap in r²SCAN is typically 0 to 15% below the measured edge of absorption, by our tests."], "structure": {"cell": {"a": 5.292, "c": 14.084}, "sites": [["Mg", "3a", 0, 0, 0], ["In", "3a", 0, 0, 0.2188], ["In", "3a", 0, 0, 0.7144], ["Ti", "3a", 0, 0, 0.502], ["O", "9b", 0.0045, 0.3776, 0.772], ["O", "9b", 0.0237, 0.7215, 0.6011]], "relaxed_in": "r²SCAN", "starting_structure": "a calculated one from the Alexandria database"}, "values": {"electron_mass_mₑ": 0.5, "electron_masses_by_direction_mₑ": {"in the ab plane": 0.41, "along c": 0.84}, "electron_density_of_states_mass_mₑ": 0.49, "effective_density_of_conduction_states_at_300_K_per_cm3": 8.6e+18, "conduction_bottom_at": "Γ", "distance_to_the_next_conduction_band_eV": 0.39, "hole_mass_mₑ": 4.4, "hole_masses_by_direction_mₑ": {"in the ab plane": 3.7, "along c": 7.7}, "hole_density_of_states_mass_mₑ": 6.4, "effective_density_of_valence_states_at_300_K_per_cm3": 4.1e+20, "valence_top_at": "near k = (0, 0, 0.43)", "distance_to_the_next_valence_band_eV": 0.0}, "ground_state": {"method": "r²SCAN", "program": "dft", "energy_above_hull_meV_per_atom": 54, "magnetic_order": "none"}, "run_times": {"this_property": ["r²SCAN single point with band energies, 2 runs (10 atoms, 98 k-points): 7 s (bands at 1 k-point) and 14 s (bands at 78 k-points) on 4 vCPUs (AMD EPYC).", "r²SCAN single point with band energies, 4 runs (10 atoms, 98 k-points): from 8 s (bands at 240 k-points) to 13 s (bands at 320 k-points) on 16 vCPUs (AMD EPYC), summing to 46 s.", "BoltzTraP2, band interpolation and Boltzmann transport (10 atoms, 6 bands, 579 irreducible k-points): 11 s on 4 vCPUs (AMD EPYC).", "Together these used 14 vCPU-minutes."]}}